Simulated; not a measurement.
{"formula": "MnFe3", "space_group": "P6_3/mmc", "property": "surface energy and work function", "of": {"face": "(0 0 0 1)", "termination": "MnFe3, with MnFe3 at 2.09 Å beneath it as cut"}, "method": {"name": "r²SCAN on a slab", "program": "dft", "known_error": "In our r²SCAN tests on four faces of Fe and Ni, work functions were 0.25 to 1.0 eV too low, and Fe's mean surface energy matched measurement; other magnets' are untested."}, "notes": ["The slab was started in the crystal's magnetic order, and no other was tried at the face.", "The surface stress is rough: in our test on one face of a metal, it went from 0.8 to 1.9 N/m with the mesh and the thickness.", "The moments are sizes, for each element's outermost atoms, however deep those lie. Each is within a sphere whose radius is about 0.4 of its atom's shortest bond, so a change in that bond at the face changes the value by that alone.", "The cut breaks 25.9 Fe–Fe (2.52 Å) and 25.9 Mn–Fe (2.61 Å) bonds per nm², for the two new faces together.", "The slab is bare and stoichiometric. A learned potential (PET-OMat) chose its cut and starting positions, from which r²SCAN relaxed it. A reconstruction may have been missed, and no other thickness was tried.", "The remaining notes are on the crystal's structure and ground state.", "r²SCAN puts the magnetic metals Cr, Fe and Co too low in energy beside many of their compounds, so one that has been made can seem unstable, most of all where that element is among its competing phases.", "r²SCAN can give a metal moments that are too large, or that the real one lacks, and can choose the wrong order."], "caution": "The crystal's structure or ground state is in some doubt; see the notes after the results.", "structure": {"cell": {"a": 5.168, "c": 4.175}, "sites": [["Mn", "2c", "1/3", "2/3", 0.25], ["Fe", "6h", 0.8414, 0.6828, 0.25]], "relaxed_in": "r²SCAN", "starting_structure": "a calculated one from the Open Quantum Materials Database", "slab": {"atoms": 24, "thickness_A": 12.5, "surface_cell": {"a": 5.17, "b": 5.17, "gamma": 120.0}}}, "values": {"surface_energy_J_per_m2": 2.04, "work_function_eV": 4.64, "tensile_surface_stress_averaged_over_directions_N_per_m": 0.7, "outer_atoms_move_out_from_slab_middle_A": {"Mn": 0.28, "Fe": -0.1}, "moment_within_spheres_of_topmost_atoms_μB": {"Mn": 4.15, "Fe": 2.7}, "their_moment_within_spheres_in_the_crystal_μB": {"Mn": 3.83, "Fe": 2.4}}, "ground_state": {"method": "r²SCAN", "program": "dft", "energy_above_hull_meV_per_atom": 164, "magnetic_order": "ferrimagnetic"}, "notes_on_the_results": {"notes": ["The remaining notes are on the crystal's structure and ground state.", "Another structure of this formula, one from the Materials Project in space group P4/mmm, lies 85 meV per atom below the crystal."]}, "run_times": {"this_property": ["The learned potential PET-OMat, first guess at the structure, which DFT may not use (8 atoms): 12 s on 4 vCPUs (AMD EPYC).", "The learned potential PET-OMat, screening and relaxations of candidate slabs, 3 runs (at most 96 atoms): from 35 s (1 face) to 85 s (12 faces) on 16 vCPUs (AMD EPYC), summing to 2.8 min.", "r²SCAN relaxation in a fixed cell, 4 runs (spin-polarised, cell with vacuum): from 49 s (24 atoms, 63 k-points, 8 steps) to 11 min (64 atoms, 21 k-points, 11 steps) on 16 vCPUs (AMD EPYC), summing to 17 min.", "r²SCAN single point, 8 runs (spin-polarised): from 12 s (8 atoms, 1,936 k-points) to 5.4 min (64 atoms, 55 k-points, cell with vacuum) on 16 vCPUs (AMD EPYC), summing to 12 min.", "Together these used 8.6 vCPU-hours.", "These runs were for 4 cuts of its faces together."]}}